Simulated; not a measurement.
{"film": "amorphous InGaZnO₄ of low density (5.53 g/cm³)", "defect": "one H in an oxygen vacancy", "method": "Plane-wave PAW DFT in VASP 6.6.1, with the potentials In_d, Ga_d_GW, Zn, O and H, at 450 eV, in a periodic amorphous cell of about 72 metal atoms, made self-consistent at the one k-point (¼, ¼, ¼). Each run begins with a rough one in PBEsol, which in a charged cell gives a BRMIX warning, as it starts from neutral atoms. Every run is a single point at a structure that r²SCAN relaxed in our DFT code, in a cell that a learned potential had quenched. A defect's structure is a minimum from a search about one site. It needn't be the lowest there, nor its charge the stable one. The cell has one defect for about 100 O, and a uniform background cancels any charge. Its O are matched to the perfect film's by the least movement, which also names any vacant site, and a distance from the defect is from the nearest of that site and its H. r²SCAN and LAK are meta-GGAs, and HSE06 is a screened hybrid. A quadrupole coupling, as NMR sees it, is C_Q = eQV_zz/h, where V_zz is the largest principal value in size of the electric field gradient at the nucleus, with the atoms at rest and no spin. η is that tensor's asymmetry, from 0 to 1, and near 1 the sign of C_Q means little. Q is 2.85783 for ²H, −25.58 for ¹⁷O, 772 for ¹¹⁵In, 107 for ⁷¹Ga and 122 for ⁶⁷Zn, in mb (Pyykkö, Mol. Phys. 116, 1328, 2018), the last good to 8%. The cores are frozen, so their polarisation is left out. The atoms described are any H, any hydroxyl's O, the nearest metal to any H on metal and, where electrons are trapped, the nearby metal or pair of metals whose spheres gain most s electrons in r²SCAN. Beside an H, those must also match the metals that hold the electrons in our DFT code. If that leaves no O or no metal, the most changed one is added, which is that within 4 Å whose 1s level the defect moves most, up or down. In, Ga and Zn count as bonded to O within 2.65, 2.35 and 2.5 Å, and to H within 2.45, 2.2 and 2.25, and H to O within 1.3.", "film's_making": "The film is modelled by 8 cubic, periodic and stoichiometric cells of 168 atoms, with no surface and no hydrogen of their own. A learned potential cooled each from a melt, at 10 K/ps from 1,900 to 700 K, in a swollen box that it then released, which left it less dense, with wider voids. r²SCAN relaxed the cells to zero pressure, though a cube keeps a shear stress of about 1 GPa, and aged them: it put a vacancy (neutral, and +2) or a proton at each O, or a hydride beside each metal atom, relaxed, undid that and relaxed again, and kept any form that was over 0.04 eV lower with no O–O or metal–metal bond. A wider search can still find lower ones. A sputtered or ALD film isn't made so, and its structure may differ.", "known_errors": "Against PySCF's r²SCAN with all electrons in 11 small molecules, the gradients at In, Ga and Zn were on average 10 to 12% too small with the usual potentials, and 2 to 4% with semicore ones, which free the next s and p shells. With either they were about 4% too small at O, and 3% too large at H. In four cells of amorphous InGaZnO₄, semicore potentials raised In's by 10%, Ga's by 9% and Zn's by 4%. No value here is corrected for that. In five defects' cells with the usual potentials, a cutoff of 600 eV or four k-points moved an element's in r²SCAN by under 1% on average. No larger cell was tried, and no second code has repeated a film.", "lab_check": "Against seven measured couplings of Zn, Ga and O in crystalline oxides and hydroxides, r²SCAN's median miss was 20%, which misses our bar of 15%, LAK's 20% and HSE06's 18%. r²SCAN's were 20 to 26% too small at three Ga, 43% at the one Zn, and up to 17% too large at three O. With semicore potentials, which we tried afterwards, its median miss was 18%. We found none at In or H, or in a film.", "series": "Quadrupole couplings: single H atoms in oxygen vacancies in amorphous InGaZnO₄ of low density (5.53 g/cm³)", "cell": {"name": "cell 5, site 99", "atoms_with_no_defect": "In24 Ga24 Zn24 O96", "side_Å": 13.09, "film's_density_g/cm³": 5.53}, "charge": "−1", "hydrogen_is": "H on metal", "metals_about_the_vacant_site_in_the_perfect_film": "In2Ga", "atoms_within_4_Å_of_the_defect_or_described_below,_by_their_numbers_in_this_cell,_xyz_in_Å": "the vacant site: -0.63 -0.24 0.22; H 167: 0.00 0.00 0.00; Ga 27: 0.57 1.28 0.74; In 20: 0.06 0.74 -2.37; O 145: -3.14 0.41 0.01; In 12: -2.85 -1.51 0.84; O 93: -0.95 2.21 1.37; O 166: 0.04 -2.86 0.64; O 74: 1.86 0.90 2.00; O 161: 2.56 -1.36 0.18; Ga 29: -2.65 1.45 1.47; O 134: 1.35 2.59 -0.30; O 147: -2.50 -0.08 2.52; Zn 61: 2.04 -1.03 2.02; O 116: -2.34 -2.47 -1.05; O 124: 1.96 -0.19 -2.67; Ga 28: 3.16 -0.49 -1.32; O 85: -0.72 -0.92 -3.28; Zn 55: -0.14 3.15 -1.51; Zn 58: 1.73 -3.04 -0.36; Ga 45: -0.37 -3.05 2.37; O 159: -2.22 -2.83 2.35; O 92: 0.89 -2.14 3.32", "about_this_form": ["Its H is bonded as at charge +1, and metals nearby trap the two further electrons. Except in Ga-rich films with no In, such forms nearly always lie over their site's form at +1 in HSE06, even with the Fermi level at the conduction edge."], "nuclei": [{"nucleus": "²H of atom 167", "is": "an H on metal", "neighbours_(and_how_many_O_each_metal_has)": "Ga at 1.58 Å (3 O); nearest O at 2.76 and 2.87 Å", "C_Q_MHz": {"r²SCAN": 0.066, "LAK": 0.069, "HSE06": 0.067}, "η": {"r²SCAN": 0.13, "LAK": 0.13, "HSE06": 0.14}}, {"nucleus": "¹⁷O of atom 145", "is": "the most changed O within 4 Å", "neighbours_(and_how_many_O_each_metal_has)": "Ga at 1.85 Å (4 O), Ga at 1.88 Å (4 O), In at 2.11 Å (5 O)", "from_the_defect_Å": 2.6, "in_the_perfect_film": "Ga at 1.83 Å (4 O), Ga at 1.84 Å (4 O), In at 2.11 Å (6 O)", "moved_from_there_Å": 0.34, "in_the_perfect_film_in_r²SCAN": {"C_Q_MHz": 5.74, "η": 0.29}, "C_Q_MHz": {"r²SCAN": 5.22, "LAK": 4.77, "HSE06": 5.45}, "η": {"r²SCAN": 0.18, "LAK": 0.17, "HSE06": 0.19}}, {"nucleus": "⁷¹Ga of atom 27", "is": "the nearest metal to an H on metal", "neighbours": "O at 1.84, 1.85 and 1.89 Å; H at 1.58 Å; nearest metal Zn at 3.01 Å", "from_the_defect_Å": 1.58, "in_the_perfect_film": "O at 1.84, 1.84, 1.86 and 1.87 Å; nearest metal Zn at 3.03 Å", "moved_from_there_Å": 0.26, "in_the_perfect_film_in_r²SCAN": {"C_Q_MHz": 12.7, "η": 0.94}, "C_Q_MHz": {"r²SCAN": -17.1, "LAK": -16.9, "HSE06": -17.5}, "η": {"r²SCAN": 0.97, "LAK": 0.97, "HSE06": 1.0}}, {"nucleus": "¹¹⁵In of atom 20", "is": "a metal with a share of the trapped electrons", "neighbours": "O at 2.06 and 2.14 Å; nearest metal Zn at 2.56 Å", "from_the_defect_Å": 2.48, "in_the_perfect_film": "O at 2.05, 2.12, 2.15, 2.19 and 2.29 Å; nearest metal Ga at 2.96 Å", "moved_from_there_Å": 2.12, "s_electrons_gained_in_r²SCAN": 0.29, "in_the_perfect_film_in_r²SCAN": {"C_Q_MHz": -250, "η": 0.89}, "C_Q_MHz": {"r²SCAN": -566, "LAK": -574, "HSE06": -591}, "η": {"r²SCAN": 0.86, "LAK": 0.83, "HSE06": 0.85}}], "other_atoms_within_4_Å": {"columns": "the atom (and its neighbours), its distance from the defect in Å, C_Q in MHz in the perfect film in r²SCAN, the same here in r²SCAN, LAK and HSE06, and η here in r²SCAN", "rows": ["In 12 (5 O, was 6 O) 2.64 175 227 222 239 0.59", "O 93 (InGa2) 2.72 5.28 5.28 4.83 5.53 0.18", "O 166 (InGaZn) 2.74 3.20 -3.41 -3.19 -3.55 0.83", "O 74 (GaZn2) 2.87 4.47 3.75 3.57 3.85 0.34", "O 161 (GaZn2, was InGaZn2) 2.90 -3.15 -4.61 -4.43 -4.74 0.73", "Ga 29 (4 O) 2.91 13.6 13.2 13.2 13.7 0.76", "O 134 (GaZn2) 2.94 4.91 3.54 -3.40 3.77 1.00", "O 147 (InGa2) 2.97 5.09 4.84 4.34 5.11 0.73", "Zn 61 (4 O) 3.04 19.5 21.3 21.7 21.8 0.32", "O 116 (In4) 3.09 -1.69 -2.20 -2.13 -2.25 0.81", "O 124 (In2Ga) 3.32 5.26 5.31 4.92 5.55 0.48", "Ga 28 (4 O) 3.45 -5.4 10.1 10.1 10.4 0.72", "O 85 (In3Zn, was In3) 3.49 2.18 2.86 2.58 3.07 0.53", "Zn 55 (4 O) 3.50 -28.4 14.4 14.8 15.0 0.94", "Zn 58 (4 O, was 6 O) 3.52 -37.5 28.5 29.1 29.0 0.31", "Ga 45 (4 O) 3.55 19.6 21.8 21.8 22.7 0.15", "O 159 (In2Ga) 3.71 3.78 3.79 3.49 3.96 0.06", "O 92 (In2GaZn) 3.94 2.34 2.37 2.14 2.49 0.53"]}, "run_times": ["r²SCAN ground state, with core levels and field gradients, in VASP, 2 runs (168 atoms): 653 to 678 s each on 16 vCPUs (AMD EPYC, Intel Xeon).", "LAK ground state, with core levels and field gradients, in VASP (168 atoms): 603 s on 16 vCPUs (AMD EPYC).", "HSE06 ground state, with core levels and field gradients, in VASP (168 atoms): 3,157 s on 16 vCPUs (Intel Xeon)."]}